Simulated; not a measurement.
{"fragment": "CCHCHCHC", "formula": "C5H3", "face": "C49-TiSi₂(021)", "about": "Part of a network of reactions for the thermal atomic layer deposition of TiSi2 on itself. The slab was cut from the crystal at rev-vdW-DF2's lattice (a = 3.537, b = 13.585, c = 3.572 Å), and is 8.6 Å thick, with its lowest 56% of atoms held and Si outermost. In rev-vdW-DF2 it had the lowest surface energy, by only 0.1%, of 34 endings of 9 low-index faces that aren't polar, each in its smallest cell, at chemical potentials midway between those of the film's equilibria with its two neighbouring solids. In rev-vdW-DF2's tests of this slab with Cl, CO and an adatom, a finer k-mesh than the energies' moved an energy of adsorption by up to 0.010 eV (0.7%), a wider cell (where the site was the same) by 0.01 eV (0.8%), and more held layers by 0.04 eV (3.3%), where the percentages are of those energies' mean size. By rev-vdW-DF2's static energies this ending would take up more Si even at the film's Si-poor limit, so a lone fragment here binds to a face that would probably be partly covered. The solid TiSi2 of a cycle's reactions is the usual form, against which this one's static energy is -0.015 eV an atom in rev-vdW-DF2. The film is taken to be this form of the crystal, though it may grow in another, or be amorphous.", "method": "Plane-wave PAW DFT. rev-vdW-DF2 made the structures and vibrations, from starts that learned potentials proposed, and r²SCAN+rVV10, optB88-vdW and RPBE are single points on those structures. optB88-vdW is close kin to rev-vdW-DF2, so their agreement shows little, and RPBE has no dispersion, so it binds large fragments too weakly. A star marks what is adsorbed. Each fragment is alone in its cell on a clean face, where a film that grows is crowded and rough. Energies are electronic, with no zero-point energy unless they say so. The slab is Ti30Si60, with its lowest 50 atoms held, in a cell of 1.36 nm² by 25 Å, with a dipole correction. Its k-mesh is 2×2 shifted for structures and 3×3 for energies, which are extrapolated from a Gaussian smearing of 0.2 eV. Each energy had a search for lower electronic states. rev-vdW-DF2's also tested for a magnet, and the other methods have spin only where it found one. Free molecules and solids were relaxed in rev-vdW-DF2 too, in cells and meshes of their own, and each method has one cutoff for them and the slab. Atoms count as bonded within 1.22 times the sum of their covalent radii plus 0.1 Å, and hollows of different stacking aren't told apart. Wavenumbers are with the slab held still, so by the reduced mass the stretch of a bond to one of its atoms is too low, by up to about half where that atom is much the lighter.", "search": "The learned potential PET-MAD relaxed 112 starts, which were made by docking it at random sites. It then tried 96 changes to the lowest. Another learned potential relaxed 144 more starts. DFT relaxed 5 of the proposed structures.", "known_errors": ["Against 9 binding energies of H, O and small molecules on Ru, Rh and Ir, derived from measurements, the mean absolute error was 0.33 eV (29% of the mean size) in rev-vdW-DF2, 0.49 (43%) in r²SCAN+rVV10, 0.33 (29%) in optB88-vdW and 0.29 (25%) in RPBE. In rev-vdW-DF2, all of them were too strong. RPBE's error is mostly that of NH₃ and two alkanes, which it binds too weakly or not at all. In rev-vdW-DF2, 7 differences between them of over 0.2 eV (0.61 on average) were 25% off, and 100% had the right sign. So rev-vdW-DF2 missed our pass mark (0.2 eV and 25%, with differences under 50% off and 85% right in sign). Trends between faces are barely tested. No measured case had a halogen, a precursor or a large ligand, or was on Mo or a compound.", "A random 75 early fragments were searched again, about three times as hard and from another seed. In rev-vdW-DF2 that found a state over 0.1 eV lower (3% of a mean formation energy) in 6 of them, by at most 0.8 eV. The larger ones among them had had about 50 to 65 starts on PET-MAD, where later ones have 112."], "first_starts_that_became_something_else_on_PET-MAD": {"cyclo[CCH(CHC)CH]*": 9, "cyclo[CCCHCHCH]*": 5, "cyclo[CCH(C)CHCH]*": 2, "CHCCHCHC*": 1}, "formation_energy_eV": {"reaction": "5 CH4(g) → CCHCHCHC* + 8.5 H2(g)", "rev-vdW-DF2": 5.85, "r²SCAN+rVV10": 6.55, "optB88-vdW": 5.84, "RPBE": 7.38, "range": "1.54 eV, 24% of their mean size (0.71 eV without RPBE)", "signs": "agree"}, "in_rev-vdW-DF2": {"bonded": "C to 2 Si and 2 Ti (×2); C to 1 Si", "bonds_to_the_slab_Å": {"C1–Si(s)": [1.86, 1.91], "C1–Ti(s)": [2.25, 2.62], "C6–Si(s)": [2.07], "C8–Si(s)": [1.85, 1.93], "C8–Ti(s)": [2.28, 2.34]}, "own_bonds_Å": {"C1–C2": 1.48, "C2–H3": 1.1, "C2–C4": 1.38, "C4–H5": 1.09, "C4–C6": 1.45, "C6–H7": 1.1, "C6–C8": 1.49}, "bader_charge_e": -3.67, "bader_charges_e": {"C1": -1.71, "C2": -0.06, "H3": 0.04, "C4": -0.01, "H5": 0.03, "C6": -0.29, "H7": 0.04, "C8": -1.7}, "work_function_eV": {"clean": 4.95, "with_it": 4.54}, "d_band_centre_of_the_bonded_atoms_when_clean_eV": 1.01, "largest_move_of_a_slab_atom_Å": 0.18, "wavenumbers_cm-1": "109 159 251 269 303 338 465 471 630 647 716 779 809 901 928 1008 1120 1218 1294 1362 1461 2989 3016 3053", "poses_and_their_eV_above_it_on_the_structures_mesh": [["C to 2 Si and 2 Ti (×2); C to 1 Si", 0.0], ["C to 2 Si and 2 Ti (×2); C to 1 Si (×2)", 0.01], ["C to 2 Si and 1 Ti; C to 1 Ti (×2); C to 1 Si; C to 1 Si and 2 Ti", 0.08], ["C to 1 Si and 1 Ti; C to 2 Si and 2 Ti", 0.3]], "structure_Å": "C1 0.00 0.00 0.38; C2 0.14 -0.37 1.82; H3 -0.43 0.21 2.55; C4 0.91 -1.39 2.31; H5 0.82 -1.57 3.39; C6 1.84 -2.28 1.64; H7 2.46 -2.88 2.32; C8 2.36 -2.05 0.27; Ti(s) 0.96 -1.16 -1.29; Ti(s) -1.72 1.14 -1.24; Si(s) 0.86 1.51 -0.30; Si(s) -1.40 -1.25 0.04; Si(s) 1.13 -3.53 0.14; Ti(s) 3.55 -3.43 -1.21; Si(s) 3.61 -0.80 -0.26"}, "run_times": ["a search for a fragment's poses with the learned potential PET-MAD (98 atoms): 1,105 s on 16 vCPUs (Intel Xeon).", "relaxations with a learned potential, and not DFT (98 atoms): 24 s on one shared H100.", "rev-vdW-DF2 relaxation of a slab, 6 runs (90 to 98 atoms): 52 to 311 s each on 16 vCPUs (AMD EPYC, Intel Xeon).", "rev-vdW-DF2 single point on a slab, with a search for lower electronic states, 4 runs (90 to 98 atoms): 31 to 427 s each on 16 vCPUs (AMD EPYC, Intel Xeon).", "r²SCAN+rVV10 single point on a slab, with a search for lower electronic states, 2 runs (90 to 98 atoms): 119 to 195 s each on 16 vCPUs (AMD EPYC).", "optB88-vdW single point on a slab, with a search for lower electronic states, 2 runs (90 to 98 atoms): 33 to 69 s each on 16 vCPUs (AMD EPYC).", "RPBE single point on a slab, with a search for lower electronic states, 2 runs (90 to 98 atoms): 30 to 44 s each on 16 vCPUs (AMD EPYC).", "rev-vdW-DF2 force constants of an adsorbate by finite differences in the DFT code, 2 runs (98 atoms): 727 to 1,431 s each on 16 vCPUs (Intel Xeon)."]}